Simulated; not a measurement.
{"formula": "La2O(CN2)2", "space_group": "C2/c", "property": "barrier to an ion's migration", "of": {"ion": "O", "charge": -2, "mechanism": "vacancy", "path": "the easiest"}, "method": {"name": "HSE06 in a supercell, on paths from nudged elastic bands in the learned potential PET-MAD", "program": "The DFT code, with UPET 0.3.1 and ASE 3.30 for the paths", "known_error": "In our tests on 21 barriers of charged defects in insulators, nearly all of them vacancies, HSE06 missed the measured one by 0.16 eV on average and was too low in 17, where r²SCAN missed by 0.13 eV."}, "notes": ["The barrier is the least energy, above the lowest form of one isolated vacancy, at which the hops that were found join into an endless path. The energy to make the vacancy, its binding to other defects, and zero-point motion are left out.", "The supercell has 72 atoms and repeats every 8.7 Å, with the crystal's lattice held. The vacancy is made by removing O²⁻, against a uniform background charge, so no polaron goes with it. The lattice is r²SCAN's, and HSE06's own could give another barrier. The potential has no notion of charge, so its own energies may be those of another charge.", "The potential's own figures and the size corrections come from structures that the learned potential PET-MAD relaxed and DFT didn't. The potential was trained on r²SCAN, and has no notion of charge.", "Each energy has its own size correction, for the strain between the defect and its periodic copies, which the potential finds in a cell of 288 atoms. By a sum over point charges, the charge's interaction with its copies makes the barrier too high by about 0.8 eV divided by the static permittivity, which wasn't calculated.", "HSE06 samples the supercell's whole zone with one special k-point.", "The search follows a limited number of forms and hops, and can miss a lower path.", "Fixed settings of the search for hops, unless a run says otherwise: BFGS relaxes the defect's forms to 0.015 eV/Å or for 150 steps, whichever comes first. Each hop is first relaxed halfway along, in up to 5 of the roomiest ways past the atoms in between. Only hops that may bear on a barrier, and a few more, get a band, by one of those ways. Another way gets one only if its middle lies below that band's top, so a lower way can be missed. A band starts with 5 to 9 images between its ends, and has springs of 1 eV/Å² and the improved tangent. FIRE moves it to 0.3 eV/Å or for 25 steps, and then, with its top image climbing and looser limits for the others, to 0.04 eV/Å or for 80 steps. A band that passes a resting place is split there. A top image that hasn't settled is then moved on its own, by BFGS. A hop is given up if its ends relax to other places, if over 0.12 eV/Å is left on its top image, or if an atom jumps over 2.2 Å between images. In a larger cell BFGS relaxes each form and saddle to 0.01 eV/Å or for 110 steps, with a saddle kept from moving along its unstable mode, or along its band if none is found. It counts as lost there if its fastest atom's distance to one of its 4 nearest neighbours changes by over 0.3 Å. Any band still running 120 minutes into the search is stopped, and so is any relaxation at 180 minutes.", "Fixed settings of the denser bands in PET-MAD: up to 12 hops that still have no saddle, and may decide the easiest path or the barrier that was asked for, get such bands from two starts, and keep the lower. Those have 7 to 35 images between their ends, whatever number the run has set, and springs of 5 eV/Å². FIRE moves them whole for up to 250 steps, and only then do their top images climb, by BFGS. They are given up 220 minutes into the search, and in this potential the search's other two limits on time are 180 minutes longer than usual.", "Fixed settings of DFT's correction of a hop: it takes up to 10 quasi-Newton steps, which start from the potential's force constants and move no atom over 0.2 Å. They end once the next is predicted to change the energy by under 0.02 eV, or 0.06 after the last that is allowed, and that change is added. A saddle whose first forces reach 0.15 eV/Å (rms) is also tested by a step off it, if any step is left. HSE06 takes its own such steps after the semilocal functional's, from that one's geometry and force constants wherever it has settled the cell.", "The remaining notes are on the crystal's structure and ground state.", "The gap in r²SCAN is typically 20 to 30% too narrow, by our tests."], "structure": {"cell": {"a": 13.54, "b": 6.262, "c": 6.108, "beta": 104.76}, "sites": [["La", "8f", 0.1006, 0.2146, 0.0754], ["C", "8f", 0.1526, 0.2736, 0.6116], ["O", "4e", 0, 0.9741, 0.25], ["N", "8f", 0.0922, 0.3823, 0.4705], ["N", "8f", 0.2084, 0.1582, 0.7523]], "relaxed_in": "r²SCAN", "starting_structure": "a measured one from the Crystallography Open Database"}, "values": {"barrier_eV": 1.46, "path_crosses_the_crystal": "along c", "hops_calculated_in_DFT": [{"between": "two O sites", "length_Å": 3.07, "direction": "in the bc plane", "saddle_above_the_lowest_form_eV": 1.46}], "neighbours_of_the_moving_ion": {"at_the_limiting_saddle": "2 La at 2.13 Å and 2 C at 2.64 Å", "nearest_other_atom_there": "N at 2.84 Å", "nearest_La_there_had_they_not_moved": "1.89 Å", "nearest_La_when_it_is_on_its_lattice_site": "4 at 2.41 to 2.45 Å"}, "size_correction_in_the_barrier_eV": -0.12, "by_the_learned_potential_alone": {"barrier_eV": 1.39, "energies_along_the_limiting_hop_without_size_correction_eV": [0.01, 0.37, 1.15, 1.51, 1.05, 0.31, 0.0], "limiting_hop_bows_by_Å": 0.0}}, "ground_state": {"method": "r²SCAN", "program": "dft", "energy_above_hull_meV_per_atom": 0, "magnetic_order": "none"}, "notes_on_the_results": {"notes": ["For comparison, r²SCAN by the DFT code puts the limiting saddle 1.43 eV above the same form of the vacancy, with the same correction for the cell's size, where HSE06 has 1.46.", "On the vacancy as r²SCAN had relaxed it, HSE06 found forces of 0.31 eV/Å (rms), and took 1 step, which moved atoms by up to 0.14 Å. On the saddle as r²SCAN had relaxed it, HSE06 found forces of 0.29 eV/Å (rms), and took 1 step, which moved atoms by up to 0.07 Å.", "In the supercell the potential has 1.51 eV for the saddle that limits its own easiest path, and on the same structures, with no atom moved, a second potential, PET-OMat, has 1.52 eV."]}, "run_times": {"this_property": ["HSE06 single point, 6 runs: from 11 s (18 atoms, 15 k-points) to 38 s (71 atoms, 1 k-point, charged cell) on 16 vCPUs (AMD EPYC), summing to 3.0 min.", "r²SCAN single point, 5 runs: from 7 s (18 atoms, 15 k-points) to 20 s (71 atoms, 1 k-point, charged cell) on 4 vCPUs (AMD EPYC), summing to 83 s.", "The learned potential PET-MAD, relaxations and nudged elastic bands for a vacancy's hops, then single points of the smaller cell in PET-OMat (71 atoms, at least 1 path, minima and saddles relaxed again with 287 atoms): 3.1 min on 16 vCPUs (AMD EPYC).", "The learned potential PET-MAD, finite-difference Hessian to precondition DFT's steps, 2 runs (71 atoms): 52 to 53 s each on 4 vCPUs (Intel Xeon).", "Together these used 1.8 vCPU-hours."]}}